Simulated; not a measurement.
{"formula": "Mn2O(PO4)", "space_group": "Pnnm", "property": "altermagnetism and spin splitting", "method": {"name": "r²SCAN+U (U = 1.7 eV on Mn)", "program": "dft", "known_error": "Its classing of a given order agreed with a second analysis for all 137 antiferromagnets in our tests, and r²SCAN overstated the largest splitting by 40% in the one metal that we set against photoemission (Yang et al., arXiv:2405.12575)."}, "notes": ["These values belong to the calculated collinear order, which may well not be the real one, and another order would have others.", "The remaining notes are on the crystal's structure and ground state.", "In our tests on oxides, the gap in r²SCAN with a U missed measured ones by 0.5 eV on average, and was about as often too wide as too narrow.", "r²SCAN+U can choose the wrong magnetic order, or give one to a crystal that really has none."], "caution": "The crystal's structure or ground state is in some doubt; see the notes after the results.", "values": {"is_altermagnet": true, "largest_spin_moment_within_a_sphere_μB": 4.02, "wave_type": "d", "mean_splitting_in_the_top_1_eV_of_filled_states_eV": 0.002, "mean_splitting_in_the_bottom_1_eV_of_empty_states_eV": 0.003, "largest_splitting_in_those_filled_states_eV": 0.01, "is_clearly_below_other_sorts_of_order": false, "best_other_order_less_best_altermagnet_meV_per_magnetic_atom": null}, "structure": {"cell": {"a": 8.427, "b": 8.463, "c": 5.886}, "sites": [["Mn", "4e", 0, 0, 0.2374], ["Mn", "4g", 0.3525, 0.1302, 0], ["P", "4g", 0.2714, 0.755, 0], ["O", "4g", 0.1192, 0.0818, 0], ["O", "4g", 0.3686, 0.593, 0], ["O", "4g", 0.3988, 0.8845, 0], ["O", "8h", 0.1679, 0.7669, 0.2124]], "relaxed_in": "r²SCAN+U (U = 1.7 eV on Mn)", "starting_structure": "a calculated one from the Alexandria database"}, "ground_state": {"method": "r²SCAN+U", "program": "dft", "energy_above_hull_meV_per_atom": 6, "magnetic_order": "antiferromagnetic", "kind_of_order_is_decided_in_this_method": false}, "notes_on_the_results": {"notes": ["In the calculated order, spins are opposed in all of the Mn1–Mn1 pairs at 2.79 Å and in all at 3.09 Å. An element's sites are numbered as they come in the structure. The real crystal's pattern can be another.", "It is an altermagnet, of d-wave type. No translation or inversion takes one spin's atoms to the other's, but a twofold screw rotation does. So the two spins' bands are split, with a sign that changes across two surfaces through Γ. Of the orders that were searched, the best that isn't an altermagnet came out no higher than it. That compares the best order of each sort on the structure and k-points of the search's rougher runs, and so leaves out what each gains by relaxing. An order that alternates from cell to cell is no altermagnet. For each of the 7 distinct ways to double the cell, the one that is most like this order was also run, with no atom moved from this order's own relaxed structure. The lowest of those, which alternates across the (010) planes, lies 1.1 meV per Mn higher.", "The splittings leave out spin–orbit coupling, and are between each band and the same band of the other spin at its k-point. A mean splitting is over a mesh of 251 k-points that is skewed to keep off the planes where symmetry allows no splitting. The largest splitting found in the top 1 eV of the filled states is 0.010 eV, between −0.46 and −0.45 eV from the valence top, at a point near k = (0.4, 0.25, 0.43). Bands are paired in order of energy, which understates a splitting where they cross. Here k is in the reciprocal axes of the conventional cell.", "The remaining notes are on the crystal's structure and ground state.", "In its magnetic order, a distortion shifts atoms by up to 0.04 Å, which is averaged out in the structure that is given."]}, "run_times": {"this_property": ["r²SCAN+U single point with band energies (32 atoms, 120 k-points, bands at 125 k-points, spin-polarised): 3.4 min on 16 vCPUs (Intel Xeon).", "r²SCAN+U single point, 8 runs (spin-polarised): from 26 s to 1.7 min (both of those: 64 atoms, 32 k-points) on 16 vCPUs, summing to 8.3 min.", "Together these used 3.1 vCPU-hours."]}}